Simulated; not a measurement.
{"formula": "BaCu4VO(PO4)4", "space_group": "P42_12", "property": "a calculation that gave no result", "of": {"calculation": "magnetocrystalline anisotropy", "settings": {"functional": "r2SCAN", "self-consistent": false}}, "method": {"name": "magnetocrystalline anisotropy, for the crystal as relaxed in r²SCAN+U (U = 3 eV on Cu and 1 eV on V)", "program": "dft"}, "notes": ["The remaining notes are on the crystal's structure and ground state.", "In our tests on ten oxides and oxychlorides of divalent Cu, the gap in r²SCAN with a U missed measured ones by 0.4 eV on average, and was from 1.0 too narrow to 0.4 too wide.", "r²SCAN+U can choose the wrong magnetic order, or give one to a crystal that really has none."], "structure": {"cell": {"a": 9.564, "c": 7.183}, "sites": [["Ba", "2a", 0, 0, 0], ["Cu", "8g", 0.0165, 0.2664, 0.403], ["V", "2c", 0, 0.5, 0.9795], ["P", "8g", 0.1864, 0.7218, 0.7383], ["O", "2c", 0, 0.5, 0.2074], ["O", "8g", 0.0982, 0.6693, 0.9014], ["O", "8g", 0.1201, 0.8408, 0.2717], ["O", "8g", 0.1328, 0.653, 0.5533], ["O", "8g", 0.1585, 0.1836, 0.2431]], "relaxed_in": "r²SCAN+U (U = 3 eV on Cu and 1 eV on V)", "starting_structure": "a measured one from the Crystallography Open Database"}, "ground_state": {"method": "r²SCAN+U", "program": "dft", "energy_above_hull_meV_per_atom": 0, "magnetic_order": "antiferromagnetic"}, "notes_on_the_results": {"notes": ["The anisotropy is not settled, since the spins' response to spin–orbit coupling could not be solved in second variation. Self-consistent runs, which don't need that response, weren't made."]}, "run_times": {"this_calculation": ["r²SCAN single point with force-theorem magnetic anisotropy, stopped by an error (108 atoms, 8 k-points, spin-polarised): 21 min on 16 vCPUs (AMD EPYC).", "r²SCAN single point, 2 runs (108 atoms, spin-polarised): 3.4 min (8 k-points) and 4.7 min (12 k-points) on 16 vCPUs (AMD EPYC).", "pymatgen, Ewald sums of magnetic dipoles: 1 s on 4 vCPUs (Intel Xeon).", "Together these used 7.9 vCPU-hours."]}}